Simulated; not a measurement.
{"formula": "Rb3AcNb2O8", "space_group": "P-3m1", "property": "spin–orbit splittings at the band edges", "method": {"name": "r²SCAN with spin–orbit coupling", "program": "dft", "known_error": "In our tests on 11 semiconductors with no atom heavier than tellurium, r²SCAN's split-off energies were typically 5% under the measured ones (in Carrier and Wei, arXiv:cond-mat/0403409), while its gaps are usually too narrow, and its spin splittings have had only one test against measurement (Sakano et al., arXiv:1205.3005)."}, "notes": ["The bands, and so the gap, were made self-consistent with spin–orbit coupling, with no atom moved.", "The crystal has an inversion, which with time reversal keeps every level twofold, so no band's spins are split.", "The remaining notes are on the crystal's structure and ground state.", "In a wide-gap oxide of Ti, V, Nb, Ta, Mo or W, the gap in r²SCAN is typically 0 to 15% below the measured edge of absorption, by our tests."], "caution": "Some of these results are doubtful; see the notes after them.", "structure": {"cell": {"a": 6.426, "c": 8.069}, "sites": [["Rb", "1a", 0, 0, 0], ["Rb", "2d", "1/3", "2/3", 0.3207], ["Ac", "1b", 0, 0, 0.5], ["Nb", "2d", "1/3", "2/3", 0.7731], ["O", "2d", "1/3", "2/3", 0.995], ["O", "6i", 0.1765, 0.8235, 0.6884]], "relaxed_in": "r²SCAN", "starting_structure": "a calculated one from the Alexandria database"}, "values": {"r²SCAN_gap_without_the_coupling_eV": 4.85, "r²SCAN_gap_with_the_coupling_eV": 4.85, "valence_top_at": "M", "conduction_bottom_at": "Γ", "valence_spin_splitting_meV": 0, "valence_spin_splitting_coefficient_α_eV_Å": 0, "conduction_spin_splitting_meV": 0, "conduction_spin_splitting_coefficient_α_eV_Å": 0}, "ground_state": {"method": "r²SCAN", "program": "dft", "energy_above_hull_meV_per_atom": 21, "magnetic_order": "none"}, "notes_on_the_results": {"notes": ["Without the coupling, the conduction edge at Γ has three levels within 255 meV. With it, the second pair of levels there lies 206 meV higher than the first, and the third 310 meV higher. The closest fit to one threefold level has a split-off energy of 129 meV, with the reverse of the coupling's sign in p orbitals. That doesn't count as a value, since they may be unrelated f levels of Ac.", "Without the coupling, the valence edge isn't a threefold level that lies clear of the other bands, so it gets no split-off energy."]}, "run_times": {"this_property": ["r²SCAN+SOC single point with band energies (14 atoms, 36 k-points, with a search for the band edges over many further k-points): 1.8 min on 16 vCPUs (AMD EPYC)."]}}